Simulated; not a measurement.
{"formula": "Ni2P", "space_group": "P-62m", "property": "dilute substitutional solute", "of": {"solute": "Al"}, "method": {"name": "r²SCAN supercell, relaxed in a fixed cell and corrected for its strain", "program": "dft", "known_error": "In pure non-magnetic metals, plain r²SCAN missed 22 measured heats of solution by 0.13 eV on average and up to 0.5, 32 changes of volume by 0.6 Å³ and up to 3.8, with transition metals' the worst, and 18 bindings with a vacancy by 0.07 eV and up to 0.2, and all three heats at saturation were 0.3 to 0.7 eV too high; no compound was checked."}, "notes": ["One atom of Al took the place of one of P or Ni in a supercell of 81 atoms that repeats every 10.1 Å, and the atoms were relaxed in the fixed cell. Each of four unlike sites was calculated.", "An element's sites are numbered in the order in which the structure lists them.", "The remaining notes are on the crystal's structure and ground state.", "A real form can lie above another if it is made at high pressure or temperature. DFT can also misrank two forms, as r²SCAN puts rutile above anatase, and hcp Co above bcc."], "structure": {"cell": {"a": 5.809, "c": 3.353}, "sites": [["Ni", "3f", 0.4009, 0, 0], ["Ni", "3g", 0.7412, 0, 0.5], ["P", "1a", 0, 0, 0], ["P", "2d", "1/3", "2/3", 0.5]], "relaxed_in": "r²SCAN", "starting_structure": "a measured one from the Crystallography Open Database"}, "values": {"replaces": "P", "site": ["P", "2d", "1/3", "2/3", 0.5], "heat_of_solution_from_its_element_eV": -0.62, "chemical_potential_of_the_replaced_atom_for_that_heat_from_its_element_eV": -0.6, "heat_of_solution_at_saturation_eV": 0.34, "change_of_volume_Å3_per_solute_atom": 2.1}, "ground_state": {"method": "r²SCAN", "program": "dft", "energy_above_hull_meV_per_atom": 33, "magnetic_order": "none"}, "notes_on_the_results": {"notes": ["Its heat of solution on P2 is −0.62 eV, counted from fcc Al (space group Fm-3m), so dissolving it gives off heat. That is for the growth of the host that favours the solute most, with a chemical potential, counted from the element at 0 K, of −0.60 eV for P, in equilibrium with solid Ni₁₁P₈ (structure by analogy) and solid Ni₁₂P₅ from the Materials Project. The heat would be −0.53 eV on P1, 0.26 eV on Ni1 and 1.26 eV on Ni2, in the growth that favours each. At saturation the heat on P2 is 0.34 eV, with chemical potentials, counted from the elements at 0 K, of −0.96 eV for Al and −0.60 eV for P, in equilibrium with solid Ni₁₁P₈ (structure by analogy), solid Ni₁₂P₅ from the Materials Project and solid Ni₇AlP₂ from Alexandria. That heat depends on how stable solid Ni₁₁P₈ and solid Ni₇AlP₂ really are, for which only a predicted structure was used. The higher the heat at saturation, the less dissolves.", "With the Al on P2, relaxing moves the nearest atoms: 9 Ni by 0.09 Å outwards on average. The Al stays on the site, and as nearest neighbours has 9 Ni at 2.30 to 2.51 Å. By the cell's stress and the host's bulk modulus, each atom of Al would swell the crystal by 2.1 Å³, or 19% of a mean atom's volume. This state has no moments, and no run started with one on the solute.", "On P1 the Al would change the volume by +2.4 Å³, and has 9 Ni at 2.35 to 2.40 Å. On Ni1 it would change the volume by +5.0 Å³, and has 5 P at 2.50 to 2.53 Å and 6 Ni at 2.54 to 2.64 Å. On Ni2 it would change the volume by +6.6 Å³, and has 4 P at 2.31 to 2.37 Å and 8 Ni at 2.58 to 2.65 Å.", "No site between the atoms was calculated. Each cell was relaxed again after the Al had been pushed 0.3 Å off its place, so that no symmetry could hold it. That gained no more than 0.02 eV. A lower form may still have been missed. Zero-point motion and the entropy of vibrations are left out.", "The remaining notes are on the crystal's structure and ground state.", "The crystal lies 33 meV per atom above another structure of this formula, one from Alexandria in space group Fm-3m."]}, "run_times": {"this_property": ["Choice of a supercell: 2 s on 16 vCPUs (AMD EPYC).", "r²SCAN single point, 3 runs (9 atoms, 1,944 k-points): 27 to 33 s each on 4 vCPUs (AMD EPYC), summing to 88 s.", "r²SCAN single point, 8 runs (81 atoms): from 60 s (3×3×3 k-mesh, spin-polarised) to 4.1 min (6×6×6 k-mesh) on 16 vCPUs (AMD EPYC), summing to 17 min.", "r²SCAN relaxation in a fixed cell, 12 runs (81 atoms, 3×3×3 k-mesh): from 44 s (4 steps) to 2.4 min (5 steps) on 16 vCPUs, summing to 19 min.", "Together these used 9.7 vCPU-hours.", "Its runs, timed or not, include those on the perfect crystal, but not any shared ones behind its elements' energies and its competing phases."]}}